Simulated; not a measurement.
{"series": "Guests as interstitials at the coincidence interface of Al-terminated θ-CuAl2(001) with hcp Co(0001)", "what_changes": "the guest", "about": "These values are gathered from the members' own records, and the series may have further members that aren't given here. A pair of members is compared in the methods that have both. The methods disagree on it if two put it in opposite orders, each by more than any stated margin, and it's otherwise too close to tell if one is within that margin. Signs are counted likewise. A percentage is null where the mean size is within the margin. Agreement between methods doesn't show that they're right.", "quantities": [{"quantity": "segregation energy, in eV: the guest's lowest form at the interface less its lowest in the bulk, so negative where it's bound", "methods_and_checks": ["A guest is kept to its named sort of site, in the bulk too, though it may prefer another. In our tests on 6 cases at interfaces, twice the area moved the lowest segregation energy by 0.04 eV on average (8% of the mean size, and at most 0.11 eV), and the change in the work of separation by 0.07 eV on average (8% of the mean size, and at most 0.18 eV). Harder searches on other potentials found a form over 0.05 eV lower, in the bulk or at the interface, in none of 20 random cases, and on the faces in 4 of 20. None of those tests had a compound wire or SiO2. An added guest in a conducting compound has many forms. Too few measurements could be compared to pass or fail our segregation energies at interfaces. Against the only one, a loosely measured enthalpy at Al's interface with Al₂O₃, r²SCAN bound the guest too weakly, by 57% of the measured size."], "members": [{"member": "H as an interstitial"}, {"member": "B as an interstitial"}, {"member": "C as an interstitial"}, {"member": "N as an interstitial"}, {"member": "O as an interstitial"}, {"member": "F as an interstitial"}]}, {"quantity": "change in the ideal work of separation, in eV for each guest, when the interface is parted into two free faces, with the guest on the face of the wire", "methods_and_checks": ["A guest is kept to its named sort of site, in the bulk too, though it may prefer another. In our tests on 6 cases at interfaces, twice the area moved the lowest segregation energy by 0.04 eV on average (8% of the mean size, and at most 0.11 eV), and the change in the work of separation by 0.07 eV on average (8% of the mean size, and at most 0.18 eV). Harder searches on other potentials found a form over 0.05 eV lower, in the bulk or at the interface, in none of 20 random cases, and on the faces in 4 of 20. None of those tests had a compound wire or SiO2. An added guest in a conducting compound has many forms. This sort missed its lab check, of the sign of a guest's effect on adhesion. With the guest in the lowest form that counted on either face, r²SCAN (in some cases r²SCAN+rVV10) had the right sign in 12 of 13 cases where it lowers a measured adhesion, and in 6 of 11 where it raises one (3 of 11 before we found values on oxides' faces unsound, and stopped counting them). With the guest kept on the wire's face those were 9 of 13 and 9 of 11. Most of the measurements are loose, and a bare face can be far more reactive than a real one."], "members": [{"member": "H as an interstitial"}, {"member": "B as an interstitial"}, {"member": "C as an interstitial"}, {"member": "N as an interstitial"}, {"member": "O as an interstitial"}, {"member": "F as an interstitial"}]}, {"quantity": "change in the ideal work of separation, in eV for each guest, when the interface is parted into two free faces, with the guest on the face of the other material", "methods_and_checks": ["A guest is kept to its named sort of site, in the bulk too, though it may prefer another. In our tests on 6 cases at interfaces, twice the area moved the lowest segregation energy by 0.04 eV on average (8% of the mean size, and at most 0.11 eV), and the change in the work of separation by 0.07 eV on average (8% of the mean size, and at most 0.18 eV). Harder searches on other potentials found a form over 0.05 eV lower, in the bulk or at the interface, in none of 20 random cases, and on the faces in 4 of 20. None of those tests had a compound wire or SiO2. An added guest in a conducting compound has many forms. This sort missed its lab check, of the sign of a guest's effect on adhesion. With the guest in the lowest form that counted on either face, r²SCAN (in some cases r²SCAN+rVV10) had the right sign in 12 of 13 cases where it lowers a measured adhesion, and in 6 of 11 where it raises one (3 of 11 before we found values on oxides' faces unsound, and stopped counting them). With the guest kept on the wire's face those were 9 of 13 and 9 of 11. Most of the measurements are loose, and a bare face can be far more reactive than a real one."], "members": [{"member": "H as an interstitial"}, {"member": "B as an interstitial"}, {"member": "C as an interstitial"}, {"member": "N as an interstitial"}, {"member": "O as an interstitial"}, {"member": "F as an interstitial"}]}]}